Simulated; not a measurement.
{"material": "amorphous Si₀.₈Al₀.₂O₁.₉ on monolayer MoSe₂", "family": "amorphous insulators on monolayer channels", "design": {"channel": "MoSe2", "host": "Si", "guest": "Al", "share": 0.2, "nitrogen": 0}, "what": "one periodic stack of amorphous Si₀.₈Al₀.₂O₁.₉ and monolayer MoSe₂, with two interfaces", "formula": "Al10Mo12H8O99Se24Si40", "method": "A stack is periodic, with one perfect trigonal prismatic sheet of 12 formula units between the two faces of a film of the insulator. The film was melted and quenched alone by the learned potential PET-MAD, with every mass set to 25 u, and four hydrogens on each face, which extra anions balance (two H₂O in an oxide). Restraints kept it within 21 Å, the anions apart, and each hydrogen on an anion near its face. That potential, with D3's dispersion, laid the sheet on the film and set the stack's height. Then r²SCAN+rVV10 relaxed its atoms for up to about eight steps at Γ, and r²SCAN at one other k-point lined up the sheet and the film's middle by the potentials at their atoms. The insulator's edges are medians over 6 cells of the glass alone, which PET-MAD quenched and r²SCAN relaxed. They are from PBE0 with 1/ε∞ of exact exchange, in one snapshot of PET-MAD's zero-point and 300 K vibrations. The sheet is cut from the 2H crystal, as r²SCAN+rVV10 relaxes that. Its edges are the free sheet's in HSE06, each moved as spin–orbit coupling moves r²SCAN's. The code is our DFT code, but for the crystal, the spin–orbit shifts and the glass's ε∞, which are VASP's.", "check_against_measurements": {"summary": "This method failed its check, against 20 barriers for holes by photoemission on MoS₂ and WS₂ of one or more layers. A change of insulator was 1.31 eV off (root mean square), where 0.5 was allowed and predicting no change gives 1.28. The values were 1.0 eV off, and the worst, one each of TiO₂ and ZnO, 2.5 eV. Three changes of channel on silica were 0.95 eV off, against 0.57. Six conduction edges by internal photoemission were from 0.4 eV too low to 1.4 eV too high. These figures are from before hydrogen was tethered to the anions in the melt. The channel's gap, which the barrier for electrons subtracts, is unchecked, as are the density, the permittivity and the bonds.", "properties": {}}, "caveats": ["The barriers rest on the dipoles of the film's faces, which the potential and the assumed amount of hydrogen set, and the standard errors leave that out. The potential feels no long-range field, and nothing keeps a film unpolarised. So a stack's barriers are for the film's middle, between faces whose own can differ by 2 eV. An insulator that is grown on a sheet may meet it quite differently, and its screening of the sheet's gap isn't included.", "A stack has a gap if r²SCAN gives it over 0.3 eV at its one k-point. The others are averaged in, and the mean is unsound if they are the majority.", "By our own rule, a cell is partly crystallised if its cations' strongest Bragg peak is over half a perfect crystal's. Glassy ones have 0.15 to 0.4 of it, and some lie between.", "The hybrid's gaps of these glasses can miss those of real films by about 2 eV either way. Silica's is 9.9 eV against a measured 8.9 (Afanas'ev and Stesmans, 2000).", "The quick quench leaves defects in some films, such as molecules of water, or silicon with under four anions."], "this_stack": {"electron_barrier_ev": 2.041, "hole_barrier_ev": 5.136, "r2scan_gap_at_one_k_point_ev": 2.0}, "mean_of_all_stacks": {"electron_barrier_ev": 2.297, "hole_barrier_ev": 4.881, "percent_with_a_gap": 100.0}, "partly_crystallised": false, "strongest_bragg_peak_of_the_cations": 0.249, "closest_pair_across_without_hydrogen": {"atoms": "Se–O", "angstrom": 2.97}, "hydrogens_on_no_anion": 0, "oxygens_with_two_or_more_hydrogens": 1, "silicons_with_under_four_anions": 0, "quench_ps": 13.8, "structure_from_learned_potential": {"lattice_angstrom": [[11.46, 0.0, 0.0], [-5.73, 9.924, 0.0], [0.0, 0.0, 27.731]], "sites_fractional": [["Mo", 0.1767, 0.6794, 0.0554], ["Se", 0.8439, 0.3465, 0.9971], ["Se", 0.8439, 0.3484, 0.1165], ["Mo", 0.3436, 0.0134, 0.0553], ["Se", 0.0093, 0.681, 0.9966], ["Se", 0.0109, 0.6816, 0.1154], ["Mo", 0.1781, 0.1812, 0.0562], ["Se", 0.8436, 0.8489, 0.9965], ["Se", 0.8443, 0.8474, 0.1158], ["Mo", 0.3446, 0.5135, 0.0569], ["Se", 0.0111, 0.1815, 0.9972], ["Se", 0.0119, 0.1812, 0.1164], ["Mo", 0.5105, 0.8471, 0.0561], ["Se", 0.1784, 0.5121, 0.9969], ["Se", 0.1778, 0.5151, 0.1161], ["Mo", 0.5105, 0.3473, 0.0562], ["Se", 0.1769, 0.0146, 0.9956], ["Se", 0.1785, 0.0141, 0.115], ["Mo", 0.6773, 0.6808, 0.0564], ["Se", 0.3442, 0.3478, 0.9967], ["Se", 0.3444, 0.3468, 0.1162], ["Mo", 0.8448, 0.0151, 0.0567], ["Se", 0.5104, 0.68, 0.9971], ["Se", 0.511, 0.6812, 0.1162], ["Mo", 0.6771, 0.1812, 0.0569], ["Se", 0.3441, 0.8463, 0.9959], ["Se", 0.3412, 0.8451, 0.1144], ["Mo", 0.8432, 0.5137, 0.0564], ["Se", 0.5118, 0.1811, 0.9962], ["Se", 0.5083, 0.1797, 0.1156], ["Mo", 0.0106, 0.8485, 0.0559], ["Se", 0.6773, 0.5142, 0.9966], ["Se", 0.6767, 0.5139, 0.1159], ["Mo", 0.0112, 0.3475, 0.0568], ["Se", 0.6791, 0.0165, 0.9976], ["Se", 0.6763, 0.0135, 0.1163], ["O", 0.8951, 0.0567, 0.6923], ["Si", 0.3061, 0.2119, 0.527], ["O", 0.015, 0.6496, 0.5249], ["O", 0.9815, 0.5856, 0.4292], ["O", 0.4853, 0.6677, 0.6549], ["O", 0.9973, 0.2462, 0.762], ["Si", 0.7994, 0.7643, 0.8077], ["O", 0.3767, 0.0464, 0.2857], ["O", 0.9801, 0.9783, 0.4134], ["O", 0.525, 0.9115, 0.6349], ["O", 0.4164, 0.6141, 0.8217], ["Si", 0.09, 0.4694, 0.6122], ["O", 0.6494, 0.2368, 0.7607], ["O", 0.4293, 0.2569, 0.7356], ["O", 0.6353, 0.4633, 0.4337], ["Al", 0.1479, 0.3843, 0.7707], ["O", 0.538, 0.2647, 0.8286], ["Si", 0.3647, 0.9178, 0.2565], ["O", 0.3263, 0.8533, 0.3728], ["O", 0.6537, 0.026, 0.468], ["O", 0.8563, 0.3588, 0.8391], ["Al", 0.8565, 0.1222, 0.4766], ["Si", 0.5609, 0.5219, 0.2982], ["Si", 0.6208, 0.1163, 0.5048], ["O", 0.3262, 0.0842, 0.5296], ["O", 0.1023, 0.9008, 0.4853], ["O", 0.5326, 0.8411, 0.7241], ["O", 0.7058, 0.3548, 0.5806], ["O", 0.6863, 0.3694, 0.6756], ["Si", 0.4317, 0.4899, 0.523], ["Al", 0.9582, 0.8981, 0.4676], ["O", 0.9721, 0.8816, 0.6627], ["O", 0.119, 0.9315, 0.3056], ["O", 0.6874, 0.5024, 0.2853], ["O", 0.7151, 0.9328, 0.5749], ["Si", 0.3328, 0.3566, 0.305], ["O", 0.5319, 0.5147, 0.7482], ["Si", 0.0193, 0.0236, 0.6903], ["O", 0.1752, 0.612, 0.5835], ["O", 0.9087, 0.7407, 0.7726], ["Si", 0.9195, 0.605, 0.4798], ["O", 0.9491, 0.686, 0.2725], ["O", 0.3527, 0.9767, 0.4529], ["O", 0.0059, 0.6119, 0.8183], ["Si", 0.0744, 0.8308, 0.2591], ["Si", 0.8664, 0.9637, 0.5633], ["O", 0.9483, 0.3894, 0.5855], ["O", 0.8223, 0.0813, 0.4101], ["O", 0.0184, 0.1767, 0.3499], ["O", 0.2721, 0.3498, 0.7585], ["Si", 0.3095, 0.9222, 0.8168], ["O", 0.5551, 0.8928, 0.8166], ["O", 0.4125, 0.5288, 0.577], ["O", 0.0736, 0.0183, 0.7426], ["O", 0.8158, 0.926, 0.3392], ["O", 0.0765, 0.51, 0.6669], ["O", 0.4625, 0.4209, 0.3422], ["Si", 0.2554, 0.9459, 0.4989], ["O", 0.4192, 0.8363, 0.2889], ["Si", 0.4621, 0.7871, 0.6724], ["Si", 0.9551, 0.7833, 0.6177], ["Si", 0.1406, 0.7232, 0.5622], ["O", 0.8686, 0.6264, 0.6271], ["Si", 0.916, 0.0364, 0.3761], ["O", 0.917, 0.1212, 0.8901], ["O", 0.8329, 0.2583, 0.7029], ["O", 0.3974, 0.9548, 0.8665], ["Si", 0.1757, 0.3167, 0.4671], ["Si", 0.6298, 0.0025, 0.5948], ["O", 0.0458, 0.5298, 0.902], ["O", 0.6881, 0.7881, 0.7753], ["O", 0.7832, 0.209, 0.5225], ["Si", 0.0024, 0.4849, 0.8464], ["Si", 0.6337, 0.8982, 0.7687], ["Si", 0.1097, 0.3343, 0.3637], ["O", 0.1337, 0.1501, 0.6599], ["O", 0.2613, 0.196, 0.2993], ["O", 0.5853, 0.2204, 0.4782], ["O", 0.2905, 0.4521, 0.4949], ["O", 0.2649, 0.8312, 0.5299], ["O", 0.0325, 0.8936, 0.2143], ["O", 0.8961, 0.8429, 0.5743], ["Si", 0.6897, 0.365, 0.4539], ["O", 0.566, 0.8628, 0.3696], ["O", 0.7506, 0.0506, 0.7632], ["O", 0.28, 0.7764, 0.7998], ["O", 0.8474, 0.4269, 0.2508], ["Al", 0.2839, 0.6314, 0.8042], ["O", 0.5531, 0.87, 0.9085], ["Si", 0.8724, 0.1553, 0.7287], ["O", 0.0815, 0.6896, 0.727], ["O", 0.4571, 0.9716, 0.2085], ["Si", 0.2648, 0.0636, 0.3163], ["O", 0.1025, 0.8064, 0.6004], ["Si", 0.5432, 0.9629, 0.8659], ["O", 0.8479, 0.48, 0.7472], ["O", 0.8422, 0.7008, 0.4695], ["O", 0.6089, 0.6762, 0.3071], ["Si", 0.6694, 0.6141, 0.4512], ["O", 0.6092, 0.5337, 0.6205], ["O", 0.3056, 0.0736, 0.3726], ["Al", 0.5481, 0.6035, 0.7991], ["O", 0.1317, 0.4719, 0.8251], ["Si", 0.3837, 0.0027, 0.3964], ["O", 0.9752, 0.1091, 0.585], ["O", 0.2004, 0.3514, 0.4101], ["O", 0.2064, 0.8208, 0.2422], ["O", 0.1746, 0.9281, 0.8252], ["Si", 0.1704, 0.6289, 0.7037], ["O", 0.5689, 0.6026, 0.4945], ["O", 0.6898, 0.6319, 0.8344], ["Al", 0.6869, 0.2537, 0.8319], ["O", 0.5442, 0.0839, 0.3873], ["O", 0.1442, 0.3638, 0.6144], ["O", 0.3841, 0.4101, 0.6697], ["O", 0.2157, 0.3953, 0.3179], ["O", 0.5448, 0.0262, 0.551], ["O", 0.9114, 0.9038, 0.8304], ["Si", 0.4098, 0.7949, 0.3452], ["Si", 0.9578, 0.6266, 0.7651], ["O", 0.4453, 0.3543, 0.5217], ["Si", 0.8409, 0.5334, 0.2878], ["Si", 0.756, 0.3388, 0.7183], ["O", 0.7808, 0.3414, 0.4134], ["O", 0.3457, 0.6382, 0.3555], ["Si", 0.7937, 0.2845, 0.5783], ["O", 0.3047, 0.7439, 0.6784], ["O", 0.209, 0.1978, 0.4816], ["Al", 0.0497, 0.9314, 0.7943], ["Al", 0.6683, 0.7823, 0.3553], ["O", 0.401, 0.0374, 0.7767], ["Al", 0.7168, 0.4718, 0.6252], ["O", 0.2162, 0.5548, 0.7444], ["Si", 0.4893, 0.2002, 0.7752], ["O", 0.6605, 0.1171, 0.867], ["Al", 0.6444, 0.0183, 0.4037], ["Si", 0.122, 0.2134, 0.6097], ["O", 0.8786, 0.9805, 0.5024], ["O", 0.4303, 0.4476, 0.2598], ["Si", 0.4736, 0.5317, 0.6312], ["O", 0.2378, 0.2211, 0.5759], ["O", 0.7953, 0.4605, 0.4945], ["O", 0.0183, 0.2612, 0.478], ["O", 0.879, 0.5155, 0.3423], ["O", 0.7376, 0.1523, 0.6129], ["Si", 0.4023, 0.3835, 0.7267], ["O", 0.0212, 0.4082, 0.3726], ["Si", 0.9204, 0.4625, 0.3891], ["O", 0.6748, 0.7102, 0.4094], ["H", 0.5478, 0.0442, 0.213], ["H", 0.935, 0.4486, 0.2392], ["H", 0.9558, 0.9047, 0.2198], ["H", 0.3076, 0.5673, 0.3314], ["H", 0.5221, 0.7793, 0.8974], ["H", 0.9087, 0.0478, 0.8704], ["H", 0.0165, 0.5875, 0.9162], ["H", 0.8415, 0.1321, 0.881]]}, "structure_after_r2scan": {"lattice_angstrom": [[11.46, 0.0, 0.0], [-5.73, 9.924, 0.0], [0.0, 0.0, 27.731]], "sites_fractional": [["Mo", 0.2028, 0.6806, 0.0584], ["Se", 0.8703, 0.3485, 0.9995], ["Se", 0.8713, 0.3499, 0.1194], ["Mo", 0.3697, 0.0147, 0.0585], ["Se", 0.0359, 0.6831, 0.9997], ["Se", 0.0375, 0.6827, 0.1189], ["Mo", 0.2045, 0.1826, 0.0592], ["Se", 0.8706, 0.8504, 0.9992], ["Se", 0.8698, 0.8492, 0.1185], ["Mo", 0.3706, 0.5156, 0.0592], ["Se", 0.0379, 0.1828, 0.9991], ["Se", 0.0382, 0.1827, 0.1194], ["Mo", 0.5378, 0.8497, 0.0585], ["Se", 0.2041, 0.5141, 0.9989], ["Se", 0.2042, 0.5159, 0.1191], ["Mo", 0.5371, 0.3495, 0.0592], ["Se", 0.2037, 0.0161, 0.9988], ["Se", 0.2053, 0.016, 0.1189], ["Mo", 0.7038, 0.6823, 0.0589], ["Se", 0.3707, 0.3492, 0.9991], ["Se", 0.3706, 0.3494, 0.1192], ["Mo", 0.8712, 0.0171, 0.0593], ["Se", 0.5372, 0.6821, 0.999], ["Se", 0.5373, 0.6832, 0.1188], ["Mo", 0.7043, 0.1828, 0.0597], ["Se", 0.3694, 0.8479, 0.9987], ["Se", 0.3686, 0.846, 0.1175], ["Mo", 0.8698, 0.5156, 0.0593], ["Se", 0.5379, 0.1826, 0.9992], ["Se", 0.5359, 0.1818, 0.1187], ["Mo", 0.0376, 0.8503, 0.0592], ["Se", 0.7036, 0.5154, 0.9991], ["Se", 0.7036, 0.5162, 0.1193], ["Mo", 0.0378, 0.349, 0.0593], ["Se", 0.7061, 0.0186, 0.9996], ["Se", 0.7034, 0.0153, 0.1193], ["O", 0.8854, 0.0553, 0.6908], ["Si", 0.3001, 0.2106, 0.5272], ["O", 0.0074, 0.6487, 0.5252], ["O", 0.9786, 0.5844, 0.4296], ["O", 0.4775, 0.6659, 0.6546], ["O", 0.9898, 0.2485, 0.7591], ["Si", 0.7921, 0.7626, 0.8064], ["O", 0.3711, 0.0445, 0.2883], ["O", 0.9773, 0.9787, 0.4125], ["O", 0.5183, 0.9081, 0.6331], ["O", 0.4077, 0.6103, 0.8197], ["Si", 0.0822, 0.4677, 0.6119], ["O", 0.6433, 0.2393, 0.7605], ["O", 0.421, 0.2549, 0.7346], ["O", 0.6311, 0.4636, 0.4328], ["Al", 0.1402, 0.3834, 0.7705], ["O", 0.5299, 0.2672, 0.8277], ["Si", 0.3613, 0.9177, 0.2581], ["O", 0.3226, 0.8499, 0.3746], ["O", 0.6536, 0.029, 0.4668], ["O", 0.8483, 0.365, 0.84], ["Al", 0.8521, 0.1202, 0.475], ["Si", 0.5576, 0.5185, 0.298], ["Si", 0.6167, 0.1169, 0.5034], ["O", 0.3197, 0.0825, 0.53], ["O", 0.0988, 0.8994, 0.4842], ["O", 0.5262, 0.8415, 0.7233], ["O", 0.6987, 0.3557, 0.5803], ["O", 0.678, 0.3708, 0.6755], ["Si", 0.4266, 0.4887, 0.5223], ["Al", 0.9552, 0.8977, 0.4663], ["O", 0.9646, 0.8815, 0.6622], ["O", 0.1129, 0.9277, 0.3083], ["O", 0.6844, 0.4998, 0.2851], ["O", 0.71, 0.9328, 0.5732], ["Si", 0.3294, 0.3545, 0.306], ["O", 0.5246, 0.5134, 0.7467], ["Si", 0.0102, 0.023, 0.69], ["O", 0.1675, 0.61, 0.5831], ["O", 0.9016, 0.7395, 0.771], ["Si", 0.9143, 0.604, 0.4795], ["O", 0.9394, 0.6887, 0.271], ["O", 0.3531, 0.9763, 0.4543], ["O", 0.0013, 0.6141, 0.8172], ["Si", 0.0697, 0.8328, 0.2599], ["Si", 0.8613, 0.9627, 0.562], ["O", 0.94, 0.388, 0.5856], ["O", 0.819, 0.0801, 0.4088], ["O", 0.0131, 0.1758, 0.3485], ["O", 0.264, 0.3487, 0.7571], ["Si", 0.3048, 0.9215, 0.8158], ["O", 0.5494, 0.8905, 0.8166], ["O", 0.406, 0.5277, 0.5762], ["O", 0.063, 0.0176, 0.7425], ["O", 0.8122, 0.9236, 0.3383], ["O", 0.0693, 0.5087, 0.6665], ["O", 0.4602, 0.42, 0.3429], ["Si", 0.2513, 0.9447, 0.499], ["O", 0.41, 0.83, 0.2898], ["Si", 0.4553, 0.7864, 0.6718], ["Si", 0.9487, 0.783, 0.6175], ["Si", 0.1335, 0.7221, 0.5623], ["O", 0.8625, 0.626, 0.6269], ["Si", 0.9125, 0.0351, 0.3746], ["O", 0.9303, 0.1496, 0.878], ["O", 0.8208, 0.2548, 0.701], ["O", 0.3912, 0.9518, 0.8656], ["Si", 0.1697, 0.3143, 0.4668], ["Si", 0.6226, 0.0005, 0.5931], ["O", 0.0483, 0.536, 0.901], ["O", 0.6817, 0.7873, 0.774], ["O", 0.7771, 0.2109, 0.5222], ["Si", 0.9968, 0.4879, 0.8467], ["Si", 0.6268, 0.8972, 0.7683], ["Si", 0.1048, 0.3326, 0.363], ["O", 0.1255, 0.1495, 0.6598], ["O", 0.2558, 0.1936, 0.3022], ["O", 0.5804, 0.2206, 0.4769], ["O", 0.2855, 0.4505, 0.494], ["O", 0.2585, 0.8291, 0.5302], ["O", 0.0377, 0.9066, 0.2165], ["O", 0.8899, 0.8414, 0.5736], ["Si", 0.6854, 0.3652, 0.4527], ["O", 0.5629, 0.8624, 0.3688], ["O", 0.7433, 0.0497, 0.7624], ["O", 0.2754, 0.7766, 0.7977], ["O", 0.861, 0.4282, 0.2563], ["Al", 0.2768, 0.631, 0.8037], ["O", 0.5587, 0.8836, 0.9097], ["Si", 0.8629, 0.1543, 0.7273], ["O", 0.0754, 0.6903, 0.7256], ["O", 0.4683, 0.9757, 0.2146], ["Si", 0.2582, 0.06, 0.3185], ["O", 0.0964, 0.8065, 0.6003], ["Si", 0.5393, 0.9645, 0.8654], ["O", 0.8444, 0.4792, 0.7461], ["O", 0.8378, 0.7002, 0.4688], ["O", 0.6042, 0.6726, 0.3068], ["Si", 0.665, 0.614, 0.4505], ["O", 0.6036, 0.5355, 0.6196], ["O", 0.2992, 0.0698, 0.375], ["Al", 0.5404, 0.6006, 0.7982], ["O", 0.1232, 0.4717, 0.8239], ["Si", 0.38, 0.0002, 0.3973], ["O", 0.9699, 0.1078, 0.5838], ["O", 0.1934, 0.3456, 0.4097], ["O", 0.2021, 0.8227, 0.2442], ["O", 0.1693, 0.9273, 0.8232], ["Si", 0.164, 0.6283, 0.7032], ["O", 0.5644, 0.6014, 0.4941], ["O", 0.6829, 0.629, 0.8326], ["Al", 0.6798, 0.2582, 0.8323], ["O", 0.5399, 0.0824, 0.3873], ["O", 0.1369, 0.3626, 0.6134], ["O", 0.3772, 0.4079, 0.6684], ["O", 0.2138, 0.3955, 0.3185], ["O", 0.5387, 0.0239, 0.5489], ["O", 0.9038, 0.9009, 0.8298], ["Si", 0.405, 0.7919, 0.3459], ["Si", 0.9523, 0.6266, 0.7641], ["O", 0.4394, 0.3527, 0.5214], ["Si", 0.8401, 0.535, 0.2876], ["Si", 0.7481, 0.3386, 0.7177], ["O", 0.7773, 0.3421, 0.4124], ["O", 0.3451, 0.636, 0.3572], ["Si", 0.7853, 0.284, 0.5778], ["O", 0.2978, 0.7428, 0.6773], ["O", 0.2019, 0.1951, 0.482], ["Al", 0.0423, 0.9298, 0.7938], ["Al", 0.6641, 0.7809, 0.3542], ["O", 0.3974, 0.0379, 0.7761], ["Al", 0.71, 0.4723, 0.6249], ["O", 0.209, 0.554, 0.7438], ["Si", 0.4827, 0.2007, 0.7747], ["O", 0.6541, 0.1192, 0.8648], ["Al", 0.6417, 0.0181, 0.4022], ["Si", 0.1155, 0.2123, 0.6093], ["O", 0.875, 0.9792, 0.5013], ["O", 0.4261, 0.442, 0.2604], ["Si", 0.4668, 0.5311, 0.6305], ["O", 0.2332, 0.2208, 0.5764], ["O", 0.7896, 0.4595, 0.4939], ["O", 0.0125, 0.2603, 0.4778], ["O", 0.8793, 0.5216, 0.3425], ["O", 0.7282, 0.1504, 0.6118], ["Si", 0.3944, 0.3817, 0.7258], ["O", 0.0176, 0.4077, 0.3727], ["Si", 0.9178, 0.4636, 0.3885], ["O", 0.671, 0.711, 0.409], ["H", 0.4796, 0.0535, 0.1971], ["H", 0.8359, 0.4122, 0.223], ["H", 0.9465, 0.8866, 0.2113], ["H", 0.3036, 0.5656, 0.3331], ["H", 0.5137, 0.7872, 0.9066], ["H", 0.9117, 0.0628, 0.8661], ["H", 0.0129, 0.583, 0.9193], ["H", 0.8454, 0.1481, 0.8749]]}, "definitions": "The barrier for holes is the channel's valence edge less the insulator's, and that for electrons is the insulator's conduction edge less the channel's. By our own rule, the glass's valence edge passes over one filled level for every 20 anions, which in oxides usually puts it 0.2 to 0.7 eV under the highest, and with nitrogen can put it further. Its conduction edge passes over up to as many empty levels that are spread over fewer than ten atoms.", "run_times": ["r²SCAN and HSE06 on the channel in our DFT code, 2 runs (3 to 12 atoms): 10 to 58 s each on 16 vCPUs (AMD EPYC).", "melt, quench and vibrations of the glass with PET-MAD, 6 runs (116 atoms): 2,184 to 2,346 s each on 4 vCPUs (AMD EPYC).", "r²SCAN relaxation of the glass in our DFT code, 6 runs (116 atoms): 107 to 225 s each on 16 vCPUs (AMD EPYC, Intel Xeon).", "levels of the glass in our DFT code, once with HSE06 and twice with dielectric-dependent PBE0, 6 runs (116 atoms): 189 to 423 s each on 16 vCPUs (AMD EPYC).", "melt and quench of the film with PET-MAD, 16 runs (157 atoms): 2,177 to 3,056 s each on 4 vCPUs (AMD EPYC).", "relaxation of the sheet on the film with PET-MAD and D3, 16 runs (193 atoms): 630 to 1,792 s each on 4 vCPUs (AMD EPYC).", "r²SCAN+rVV10 relaxation of the stack in our DFT code, 16 runs (193 atoms): 75 to 249 s each on 16 vCPUs (AMD EPYC, Intel Xeon)."]}